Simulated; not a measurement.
{"formula": "Rb2KHTe", "space_group": "P4/mmm", "property": "relaxed structure and formation energy", "method": {"name": "r²SCAN+rVV10", "program": "dft"}, "notes": ["A learned potential took the relaxation's first steps, and DFT finished it. No distortion of lower symmetry was looked for, except any that an order of spins or orbitals brings, so the crystal may be unstable against one.", "The values with spin–orbit coupling rest on a further run, with no atom moved. All the others leave it out.", "The hull is built from a list of measured and predicted phases of these elements, in the same method. Most of those were relaxed by a learned potential and then loosely by DFT, which in a few left the potential's cell as it was.", "The formation energy leaves out zero-point energy, which matters with so much hydrogen.", "The formation energy is relative to bcc Rb, bcc K, H₂ molecules and trigonal Te.", "Our list of phases has no other structure of this formula, so none was compared.", "The gap in r²SCAN+rVV10 is typically 20 to 30% too narrow, by our tests.", "With spin–orbit coupling a gap in r²SCAN+rVV10 is usually too narrow, so it needn't be nearer the real one than the gap without."], "structure": {"cell": {"a": 5.505, "c": 5.4}, "sites": [["Rb", "2e", 0, 0.5, 0.5], ["K", "1a", 0, 0, 0], ["H", "1b", 0, 0, 0.5], ["Te", "1c", 0.5, 0.5, 0]], "relaxed_in": "r²SCAN+rVV10", "before_relaxation": {"source": "a calculated one from the Alexandria database", "space_group": "P4/mmm", "cell": {"a": 5.615, "c": 5.462}, "sites": [["Rb", "2e", 0, 0.5, 0.5], ["K", "1a", 0, 0, 0], ["H", "1b", 0, 0, 0.5], ["Te", "1c", 0.5, 0.5, 0]]}}, "values": {"formation_energy_eV_per_atom": -0.861, "energy_above_hull_meV_per_atom": 8, "cohesive_energy_eV_per_atom": 2.35, "band_gap_eV": 2.87, "gap_is_direct": false, "least_direct_gap_eV": 3.21, "density_g_per_cm3": 3.44, "volume_Å3_per_atom": 32.73, "magnetic_order": "none", "formation_energy_with_spin_orbit_eV_per_atom": -0.858, "band_gap_with_spin_orbit_eV": 2.68, "least_direct_gap_with_spin_orbit_eV": 3.03, "dimensions_of_bonding": 3, "is_polar": false, "nearest_neighbours_Å": {"K–H": 2.7, "Rb–H": 2.75, "Rb–Te": 3.86}, "neighbours": {"Rb": "2 H at 2.75 Å (180° apart), 4 K at 3.86 Å and 4 Te at 3.86 Å [RbH₂Te₄ octahedron]", "K": "2 H at 2.70 Å (180° apart), 8 Rb at 3.86 Å and 4 Te at 3.89 Å [KH₂Te₄ octahedron]", "H": "2 K at 2.70 Å and 4 Rb at 2.75 Å", "Te": "8 Rb at 3.86 Å and 4 K at 3.89 Å"}, "shortest_distances_of_other_pairs_Å": {"Rb–Rb": 3.89}, "lowest_mixture_of_other_formulas": [{"formula": "Rb3HTe", "space_group": "Pm-3m", "share_of_atoms": 0.667, "formation_energy_eV_per_atom": -0.861, "structure_is_from": "Alexandria"}, {"formula": "K3HTe", "space_group": "Pm-3m", "share_of_atoms": 0.333, "formation_energy_eV_per_atom": -0.884, "structure_is_from": "Alexandria"}], "energy_above_that_mixture_meV_per_atom": 8}, "notes_on_the_results": {"notes": ["No moments survive from a start with parallel spins.", "The band gap is indirect, from Γ to A. The least direct gap lies at Γ."], "on_the_method": {"known_error": "On compounds with a large volume per atom in our tests, it missed measured formation enthalpies by 0.06 eV per atom and volumes by 1.7% on average. Its competing phases and elements may have used any of our builds. Put on one zero, their energies agreed within 0.13 meV per atom in nine of ten, but about one magnetic run in fifty ended in another state."}}, "run_times": {"relaxation_and_ground_state": ["The learned potential PET-MAD, first guess at the structure, which DFT may not use (5 atoms): 14 s on 4 vCPUs (Intel Xeon).", "r²SCAN+rVV10 single point, 3 runs (5 atoms): from 6 s (36 k-points) to 10 s (250 k-points) on 4 vCPUs (Intel Xeon), summing to 25 s.", "r²SCAN+rVV10 relaxation (5 atoms, 48 k-points, 4 steps): 6 s on 4 vCPUs (Intel Xeon).", "r²SCAN+rVV10 single point with band energies, 2 runs (5 atoms, 48 k-points): 4 s (bands at 12 k-points) and 10 s (bands at 58 k-points) on 4 vCPUs.", "r²SCAN+rVV10+SOC single point with band energies (5 atoms, 36 k-points, bands at 11 k-points): 8 s on 4 vCPUs (Intel Xeon).", "r²SCAN+rVV10+SOC single point with band energies (5 atoms, 36 k-points, with a search for the band edges over many further k-points): 11 s on 16 vCPUs (Intel Xeon).", "Together these used 7.4 vCPU-minutes."]}}